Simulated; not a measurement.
{"formula": "NiCu2Zn", "space_group": "Pmm2", "property": "relaxed structure and formation energy", "method": {"name": "r²SCAN", "program": "dft", "known_error": "On alloys and other crystals with few anions or none in our tests, it missed measured formation enthalpies by 0.05 eV per atom and volumes by 1.5% on average. Its competing phases and elements may have used any of our builds. Put on one zero, their energies agreed within 0.13 meV per atom in nine of ten, but about one magnetic run in fifty ended in another state."}, "notes": ["A learned potential took the relaxation's first steps, and DFT finished it. No distortion of lower symmetry was looked for, except any that an order of spins or orbitals brings, so the crystal may be unstable against one.", "The hull is built from a list of measured and predicted phases of these elements, in the same method. Most of those were relaxed by a learned potential and then loosely by DFT, which in a few left the potential's cell as it was.", "In our tests the cohesive energies of 22 transition metals missed by 0.4 eV per atom on average, and a compound carries its elements' errors in proportion.", "The states at the Fermi level are averaged over about 0.1 eV.", "A label such as Cu1 counts that element's sites, in the structure's order.", "The formation energy is relative to ferromagnetic fcc Ni, fcc Cu and hcp Zn."], "structure": {"cell": {"a": 2.583, "b": 3.489, "c": 5.123}, "sites": [["Ni", "1a", 0, 0, 0], ["Cu", "1a", 0, 0, 0.4945], ["Cu", "1d", 0.5, 0.5, 0.2482], ["Zn", "1d", 0.5, 0.5, 0.7582]], "relaxed_in": "r²SCAN", "before_relaxation": {"source": "a calculated one from the Alexandria database", "space_group": "Pmm2", "cell": {"a": 2.613, "b": 3.543, "c": 5.205}, "sites": [["Ni", "1a", 0, 0, 0], ["Cu", "1a", 0, 0, 0.4941], ["Cu", "1d", 0.5, 0.5, 0.248], ["Zn", "1d", 0.5, 0.5, 0.7586]]}}, "values": {"formation_energy_eV_per_atom": -0.089, "energy_above_hull_meV_per_atom": 38, "cohesive_energy_eV_per_atom": 3.57, "band_gap_eV": 0.0, "states_at_fermi_level_per_eV_per_atom": 0.31, "unenhanced_sommerfeld_coefficient_mJ_per_K2_per_mol_of_atoms": 0.72, "density_g_per_cm3": 9.03, "volume_Å3_per_atom": 11.54, "magnetic_order": "none", "dimensions_of_bonding": 3, "is_polar": true, "nearest_neighbours_Å": {"Ni–Zn": 2.5, "Cu–Cu": 2.51, "Cu–Zn": 2.51}, "neighbours": {"Ni": "4 Zn at 2.50 Å, 6 Cu (4 at 2.52, 1 at 2.53 and 1 at 2.59 Å) and 2 Ni at 2.58 Å [cuboctahedron]", "Cu1": "6 Cu (4 at 2.51 and 2 at 2.58 Å), 2 Ni at 2.53 and 2.59 Å and 4 Zn at 2.56 Å [cuboctahedron]", "Cu2": "2 Zn at 2.51 and 2.61 Å, 6 Cu (4 at 2.51 and 2 at 2.58 Å) and 4 Ni at 2.52 Å [cuboctahedron]", "Zn": "4 Ni at 2.50 Å, 6 Cu (1 at 2.51, 4 at 2.56 and 1 at 2.61 Å) and 2 Zn at 2.58 Å [cuboctahedron]"}, "lowest_mixture_of_other_formulas": [{"formula": "NiZn", "space_group": "P4/mmm", "share_of_atoms": 0.5, "formation_energy_eV_per_atom": -0.254, "structure_is_from": "the Materials Project"}, {"formula": "Cu", "share_of_atoms": 0.5}], "energy_above_that_mixture_meV_per_atom": 38}, "measured": ["Measured on ZnCu2Ni (P4/mmm): volume 12.01 Å³/atom (diffraction)."], "notes_on_the_results": {"notes": ["Another structure of this formula, a measured one (COD 2310325) in space group P4/mmm, lies 31 meV per atom below the crystal. That structure has a formation energy of −0.121 eV per atom and 11.5 Å³ per atom, and is listed with 4 atoms in its primitive cell. On its own mesh of k-points, that structure's gap is zero in r²SCAN.", "No lower state came from starting with parallel or opposed spins."]}, "run_times": {"relaxation_and_ground_state": ["The learned potential PET-OMat, first guess at the structure, which DFT may not use (4 atoms): 7 s on 4 vCPUs (AMD EPYC).", "r²SCAN single point, 15 runs: from 5 s (4 atoms, 768 k-points, light settings) to 43 s (8 atoms, 352 k-points, spin-polarised, light settings) on 4 vCPUs, summing to 4.3 min.", "r²SCAN relaxation (4 atoms, 800 k-points, 6 steps): 30 s on 4 vCPUs (Intel Xeon).", "r²SCAN relaxation (4 atoms, 4,576 k-points, 5 steps): 51 s on 16 vCPUs (Intel Xeon).", "r²SCAN single point with band energies (4 atoms, 972 k-points, bands at 695 k-points): 13 s on 4 vCPUs (AMD EPYC).", "Together these used 34 vCPU-minutes."]}}